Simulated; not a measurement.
{"formula": "La2AgAu3Sn4", "space_group": "P-4m2", "property": "orbital make-up of the electronic states", "method": {"name": "r²SCAN, with Löwdin's projections of the states", "program": "our DFT code", "known_error": "In our tests on 61 crystals, our DFT code and VASP agreed within 0.05 eV on a centre and 1 point on a share nine times in ten, but another choice of orbitals often changes a share by 10 to 60% of itself, and typically moves a centre by 0.1 eV, or by 0.3 for an early metal's d and 0.7 for a metal's p."}, "notes": ["Our DFT code projects the states on free atoms' orbitals, made orthogonal by Löwdin's method, and our own script averages over energy, so counts and shares are approximate.", "A shell's centre is the mean energy of the middle 80% of its filled states, over all its element's atoms, and its marks are the means around their 10% and 90% points. Its count includes its share of the bonds, so a formally empty shell has one too.", "Energies are from the Fermi level, and states are counted down to −12 eV, or −17 for La 5d, Sn 5s and Sn 5p. A shell may have gaps between its marks, so its centre is a mean and needn't be a level. Weight in a distant band can pull a mark far out, and the centre too.", "Densities of states are of both spins, and are converged to about 5%, except beside narrow peaks and in dips. Those at the Fermi level are averaged over about 0.1 eV, so beside a steep edge they take in its tail.", "The rest of the states lies in shells that aren't named, such as most elements' outer s, or in no orbital, as between the atoms. Most metals' empty p shells aren't projected on, so their neighbours' counts and shares take in part of that weight.", "The d shell of La is wide enough to take in part of the neighbours' states, so its weight in the filled states and at the Fermi level can be too high.", "The f shell of La is empty in the free atom, so its count is mixed in from other states, and its weight in the filled states and at the Fermi level depends much on the projection.", "These states are calculated without spin–orbit coupling, which would split Au 5d and Sn 5p."], "structure": {"cell": {"a": 4.619, "c": 11.468}, "sites": [["La", "2g", 0, 0.5, 0.2387], ["Ag", "1a", 0, 0, 0], ["Au", "1b", 0.5, 0.5, 0], ["Au", "2g", 0, 0.5, 0.6378], ["Sn", "1c", 0.5, 0.5, 0.5], ["Sn", "1d", 0, 0, 0.5], ["Sn", "2g", 0, 0.5, 0.8686]], "relaxed_in": "r²SCAN", "starting_structure": "a calculated one from the Alexandria database"}, "values": {"filled_shells": {"La 5d": {"electrons_per_atom": 2.1, "centre_eV": -2.32, "lower_mark_eV": -7.0, "upper_mark_eV": -0.3}, "La 4f": {"electrons_per_atom": 0.2, "centre_eV": -1.51, "lower_mark_eV": -5.2, "upper_mark_eV": -0.1}, "Ag 4d": {"electrons_per_atom": 9.8, "centre_eV": -5.22, "lower_mark_eV": -6.0, "upper_mark_eV": -4.2}, "Au 5d": {"electrons_per_atom": 9.6, "centre_eV": -5.24, "lower_mark_eV": -6.2, "upper_mark_eV": -3.8}, "Sn 5s": {"electrons_per_atom": 1.5, "centre_eV": -7.64, "lower_mark_eV": -10.0, "upper_mark_eV": -2.4}, "Sn 5p": {"electrons_per_atom": 2.9, "centre_eV": -3.19, "lower_mark_eV": -6.7, "upper_mark_eV": -0.7}}, "states_at_the_fermi_level_per_eV_per_atom": 0.41, "mean_states_per_eV_per_atom_in_ranges_from_the_fermi_level": {"−1.5 to 0 eV": 0.47, "−0.3 to 0 eV": 0.42, "0 to 0.3 eV": 0.38, "0 to 1.5 eV": 0.64}, "shares_at_the_fermi_level_percent": {"Sn 5p": 38, "La 5d": 32, "Au 5d": 8, "La 4f": 6, "Sn 5s": 5, "Ag 4d": 2, "the rest": 8}, "states_at_the_fermi_level_per_eV_per_atom_of_its_element": {"La 5d": 0.65, "La 4f": 0.13, "Ag 4d": 0.069, "Au 5d": 0.11, "Sn 5s": 0.053, "Sn 5p": 0.39}}, "ground_state": {"method": "r²SCAN", "program": "our DFT code", "energy_above_hull_meV_per_atom": 1, "magnetic_order": "none"}, "notes_on_the_results": {"notes": ["Within 1.5 eV of the Fermi level the density of states, per eV and atom and averaged over about 0.1 eV, is highest (5.00) at the upper end of that range. Within 1.5 eV of the Fermi level it is lowest (0.10) at +0.60 eV."]}, "run_times": {"this_property": ["Our DFT code, r²SCAN single point with density of states (10 atoms, 192 k-points, 1,176-point k-mesh for the density of states): 40 s on 16 vCPUs (AMD EPYC)."]}}